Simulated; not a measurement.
{"formula": "In4(P2S6)3", "space_group": "P2_1/c", "property": "relaxed structure and ground state", "method": {"name": "PBE", "program": "dft", "in_general": "The crystal is relaxed with density functional theory in a plane-wave PAW code, using PBE, a GGA functional, with spin. DFT starts from a learned potential's guess (PET-MAD or PET-OMat) where that lies near the starting structure, and from the starting structure too where the guess goes far. A few collinear magnetic orders are tried wherever a moment survives, and the relaxation keeps the starting symmetry unless such an order lowers it. All this is at 0 K, for perfectly ordered crystals, without zero-point energy, spin–orbit coupling, a Hubbard U or long-range dispersion forces."}, "notes": ["Its formula, as written here, counts as 2 formula units."], "structure": {"cell": {"a": 7.77, "b": 10.695, "c": 18.564, "beta": 105.37}, "sites": [["In", "4e", 0.0008, 0.1482, 0.3242], ["In", "4e", 0.0021, 0.1787, 0.01], ["P", "4e", 0.1494, 0.0083, 0.8517], ["P", "4e", 0.1503, 0.5137, 0.6831], ["P", "4e", 0.1498, 0.004, 0.5134], ["S", "4e", 0.2175, 0.5048, 0.5813], ["S", "4e", 0.2199, 0.5086, 0.9163], ["S", "4e", 0.217, 0.1735, 0.9118], ["S", "4e", 0.2283, 0.0145, 0.7562], ["S", "4e", 0.222, 0.6559, 0.0777], ["S", "4e", 0.2284, 0.6498, 0.4119], ["S", "4e", 0.2286, 0.6745, 0.7395], ["S", "4e", 0.2315, 0.1443, 0.2424], ["S", "4e", 0.2288, 0.1551, 0.5805]], "relaxed_in": "PBE", "starting_structure": "a measured one from the Crystallography Open Database", "before_relaxation": {"space_group": "P2_1/c", "cell": {"a": 6.842, "b": 10.528, "c": 18.266, "beta": 107.67}, "sites": [["In", "4e", 0.0017, 0.1505, 0.3237], ["In", "4e", 0.0024, 0.1801, 0.012], ["P", "4e", 0.1702, 0.008, 0.8538], ["P", "4e", 0.1697, 0.5129, 0.6851], ["P", "4e", 0.1706, 0.0023, 0.5161], ["S", "4e", 0.2454, 0.5045, 0.5837], ["S", "4e", 0.2462, 0.5104, 0.918], ["S", "4e", 0.2476, 0.1735, 0.9162], ["S", "4e", 0.2523, 0.0173, 0.7567], ["S", "4e", 0.2518, 0.6574, 0.0814], ["S", "4e", 0.259, 0.6532, 0.4138], ["S", "4e", 0.2588, 0.674, 0.7457], ["S", "4e", 0.261, 0.149, 0.2445], ["S", "4e", 0.2622, 0.155, 0.5847]]}}, "values": {"volume_Å3_per_atom": 26.56, "density_g_per_cm3": 2.73, "formation_energy_eV_per_atom": -0.371, "band_gap_eV": 1.43, "least_direct_gap_eV": 1.43, "magnetic_order": "none"}, "measured": ["Measured at an unlisted temperature: a = 6.842 Å, b = 10.528 Å, c = 18.266 Å and β = 107.67° (Diehl and Carpentier, Acta Crystallographica B 34, 1097, 1978; COD 2106499). The relaxed volume is 18.6% larger. In the measured cell, the relaxed fractional coordinates put every atom within 0.22 Å of its measured place."], "notes_on_the_results": {"notes": ["Relaxed In₄(P₂S₆)₃ (its formula unit is taken as In₂P₃S₉): space group P2_1/c, 56 atoms in the primitive cell, 26.56 Å³ per atom, 2.73 g/cm³", "Neighbours: In1 and In2 have 6 S at 2.60 to 2.83 Å [InS₆ octahedron, angles 79 to 106°]. P1, P2 and P3 have 3 S at 2.02 to 2.09 Å and 1 P at 2.25 Å. S1, S3 and S5 have 1 P at 2.08 to 2.09 Å and 2 In at 2.69 to 2.83 Å. S2, S4, S6, S7, S8 and S9 have 1 P at 2.02 to 2.03 Å and 1 In at 2.60 to 2.66 Å (P–S–In 99 to 108°). The shortest In–In distance is 3.84 Å.", "The strongest bonds, judged by their lengths, form layers, and the shortest contact between those is S–S at 4.52 Å.", "Formation energy: −0.371 eV per atom, from tetragonal In (space group I4/mmm), black P (space group Cmce; measured enthalpies usually start from red P or else from white P, which lies higher) and orthorhombic S₈ (space group Fddd).", "Magnetism: no moments survive from a start with parallel spins.", "Band gap (PBE): 1.43 eV, direct, at Γ. The valence bands are as high at the zone-boundary point k = (0.5, 0, 0), to within 0.01 eV. Here k is in the reciprocal axes of the conventional cell."]}, "run_times": {"this_calculation": ["The learned potential PET-MAD, first guess at the structure, which DFT may not use (56 atoms): 12 s on 4 vCPUs (Intel Xeon).", "PBE single point (56 atoms, 12 k-points, spin-polarised): 17 s on 16 vCPUs (AMD EPYC).", "PBE relaxation, 3 runs (56 atoms): from 12 s (12 k-points, 2 steps) to 46 s (12 k-points, 14 steps) on 16 vCPUs (AMD EPYC), summing to 81 s.", "PBE single point with band energies, 2 runs (56 atoms, 12 k-points): 20 s (bands at 10 k-points) and 36 s (bands at 33 k-points) on 16 vCPUs.", "Together these used 42 vCPU-minutes."]}}